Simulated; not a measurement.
{"formula": "FeRuSi2", "space_group": "P4/mmm", "property": "magnetic ground state among collinear orders", "method": {"name": "r²SCAN", "program": "dft", "known_error": "On metals of V to Ni other than oxides and halides in our tests, it told rightly whether a magnet has a net moment or is an antiferromagnet in 82 of 96, made strong magnets' net moments 14% too large on average, and gave moments to 13 of 22 that have no magnetic order. Its competing phases and elements may have used any of our builds. Put on one zero, their energies agreed within 0.13 meV per atom in nine of ten, but about one magnetic run in fifty ended in another state."}, "notes": ["The moments are spins alone, and a site's is that within a sphere whose radius is about 0.4 of its atom's shortest bond.", "r²SCAN puts the magnetic metals Cr, Fe and Co too low in energy beside many of their compounds, so one that has been made can seem unstable, most of all where that element is among its competing phases.", "Plain r²SCAN's moments in the antiferromagnetic metals that we tested were about right where the measured ones are large, but 1 to 2 μB too high where those are about 2 μB or less. Plain r²SCAN also gives moments, small or large, to many metals that have no magnetic order."], "caution": "Some of these results are doubtful; see the notes after them.", "structure": {"cell": {"a": 2.839, "c": 5.633}, "sites": [["Fe", "1a", 0, 0, 0], ["Ru", "1b", 0, 0, 0.5], ["Si", "2h", 0.5, 0.5, 0.2353]], "relaxed_in": "r²SCAN", "starting_structure": "a calculated one from the Alexandria database"}, "values": {"magnetic_order": "antiferromagnetic", "kind_of_order_is_decided_in_this_method": true, "net_moment_μB_per_formula_unit": 0.0, "site_moments_μB": {"Fe": [0.55, -0.55], "Ru": [0.04, -0.04]}, "list_of_orders": [{"order": "the ground state's order (spins opposed in half of the Fe–Fe pairs at 2.84 Å and none at 5.64 Å)", "energy_meV_per_magnetic_atom": -16.4}, {"order": "spins opposed in half of the Fe–Fe pairs at 2.84 Å and all at 5.64 Å", "energy_meV_per_magnetic_atom": -13.8}, {"order": "spins opposed in half of the Fe–Fe pairs at 2.84 Å and half at 5.64 Å", "energy_meV_per_magnetic_atom": -13.0}, {"order": "parallel spins (0.3 μB on Fe)", "energy_meV_per_magnetic_atom": -1.9}, {"order": "no moments", "energy_meV_per_magnetic_atom": 0}]}, "ground_state": {"method": "r²SCAN", "program": "dft", "energy_above_hull_meV_per_atom": 60}, "notes_on_the_results": {"notes": ["By their coarse meshes of k-points, the list's energies can be several meV off.", "Spins are opposed in half of the Fe–Fe pairs at 2.84 Å and in all at 4.02 Å. The spins form alternating (100) layers, 2.8 Å apart.", "This is the lowest state found from 14 collinear starts. The list's distances and energies, per Fe, are from rougher runs with fewer k-points, on the structure relaxed from parallel spins. With the two compared states relaxed and with the full k-points, this state lies 14.2 meV per Fe below parallel spins.", "In its magnetic order, a distortion strains the crystal by up to 0.5%, which is averaged out in the structure that is given."]}}